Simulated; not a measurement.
{"formula": "Ca2MnCu3As4", "space_group": "P-4m2", "property": "electric field gradients and quadrupole couplings", "method": {"name": "r²SCAN", "program": "dft", "known_error": "In our tests on 74 crystals, none a known magnet or with a U, 83 quadrupole couplings lay typically 10% from the measured ones, but small ones can be far off, and in four salts with nearly degenerate d orbitals Fe's Mössbauer splittings were mostly 1.6 to 3 times too large."}, "notes": ["The gradients are for atoms at rest. Vzz is the tensor's principal value of largest size. A coupling is the size of eQVzz/h, for the isotope's tabulated quadrupole moment Q (Stone, IAEA, INDC(NDS)-0833, 2021). A site's number counts its element's sites in the structure's order.", "The gradients are those of the magnetic state, whose order, uneven filling of the orbitals or slight distortion can give a site a gradient or an asymmetry that the structure's symmetry forbids. Where it makes a site's atoms differ, the largest is given. An NQR line leaves out the hyperfine field of that order, which would split it.", "The remaining notes are on the crystal's structure and ground state.", "r²SCAN can give a metal moments that are too large, or that the real one lacks, and can choose the wrong order."], "caution": "Some of these results are doubtful; see the notes after them.", "values": {"sites": {"Ca": {"Vzz_1e21_V_per_m2": 0.45, "asymmetry": 0.3, "isotope": "43Ca", "quadrupole_coupling_size_MHz": 0.441, "highest_NQR_line_MHz": 0.094}, "Mn": {"Vzz_1e21_V_per_m2": -0.07, "asymmetry": 0.0, "isotope": "55Mn", "quadrupole_coupling_size_MHz": 0.544, "highest_NQR_line_MHz": 0.163}, "Cu1": {"Vzz_1e21_V_per_m2": 0.08, "asymmetry": 0.0, "Vzz_axis": "along c", "isotope": "63Cu", "quadrupole_coupling_size_MHz": 0.442, "highest_NQR_line_MHz": 0.221}, "Cu2": {"Vzz_1e21_V_per_m2": -2.13, "asymmetry": 0.14, "Vzz_axis": "along c (towards a neighbouring As)", "isotope": "63Cu", "quadrupole_coupling_size_MHz": 11.3, "highest_NQR_line_MHz": 5.69}, "As1": {"Vzz_1e21_V_per_m2": -17.4, "asymmetry": 0.0, "isotope": "75As", "quadrupole_coupling_size_MHz": 131, "highest_NQR_line_MHz": 65.4}, "As2": {"Vzz_1e21_V_per_m2": -17.6, "asymmetry": 0.0, "isotope": "75As", "quadrupole_coupling_size_MHz": 132, "highest_NQR_line_MHz": 66.0}, "As3": {"Vzz_1e21_V_per_m2": -4.33, "asymmetry": 0.91, "isotope": "75As", "quadrupole_coupling_size_MHz": 32.6, "highest_NQR_line_MHz": 18.4}}}, "structure": {"cell": {"a": 4.223, "c": 10.173}, "sites": [["Ca", "2g", 0, 0.5, 0.2604], ["Mn", "1a", 0, 0, 0], ["Cu", "1b", 0.5, 0.5, 0], ["Cu", "2g", 0, 0.5, 0.6266], ["As", "1c", 0.5, 0.5, 0.5], ["As", "1d", 0, 0, 0.5], ["As", "2g", 0, 0.5, 0.8606]], "relaxed_in": "r²SCAN", "starting_structure": "a calculated one from the Alexandria database"}, "ground_state": {"method": "r²SCAN", "program": "dft", "energy_above_hull_meV_per_atom": 29, "magnetic_order": "antiferromagnetic"}, "notes_on_the_results": {"notes": ["At Cu1, a coarser mesh of k-points changes the gradient by 6%.", "By Löwdin's projections, Cu1's d orbitals hold 9.78 electrons, and dxy + dx²−y² − (dxz + dyz)/2 − dz² is −0.01, with z along the axis of Vzz; Cu2's d orbitals hold 9.72 electrons, and dxy + dx²−y² − (dxz + dyz)/2 − dz² is −0.01, with z along the axis of Vzz. These counts move charge from anions to cations, so they compare only between sites with like neighbours, and to about 0.03 electron. A positive imbalance makes Vzz more positive, but uneven p orbitals, which aren't counted, often outweigh it.", "At Ca, Mn, As1, As2 and As3, a coarser mesh of k-points may change the gradient by up to a quarter, or by 0.04 × 10²¹ V/m² where it is small.", "Where the asymmetry is near 1, Vzz's sign and axis say little."]}, "run_times": {"this_property": ["r²SCAN single point with electric field gradients, 2 runs (20 atoms, spin-polarised): 53 s (243 k-points) and 2.1 min (512 k-points) on 16 vCPUs (AMD EPYC).", "r²SCAN single point (20 atoms, 243 k-points, spin-polarised): 87 s on 16 vCPUs (AMD EPYC).", "Together these used 71 vCPU-minutes."]}}